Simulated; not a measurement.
{"formula": "FeTiTe3", "space_group": "P2_1/m", "property": "relaxed structure and formation energy", "method": {"name": "r²SCAN+rVV10", "program": "dft", "known_error": "On layered crystals in our tests, it missed measured formation enthalpies by 0.08 eV per atom and volumes by 1.9% on average. Its competing phases and elements may have used any of our builds. Put on one zero, their energies agreed within 0.13 meV per atom in nine of ten, but about one magnetic run in fifty ended in another state."}, "notes": ["A learned potential took the relaxation's first steps, and DFT finished it. No distortion of lower symmetry was looked for, except any that an order of spins or orbitals brings, so the crystal may be unstable against one.", "The values with spin–orbit coupling rest on a further run, with no atom moved and the spins started along c. All the others leave it out.", "The hull is built from a list of measured and predicted phases of these elements, in the same method. Most of those were relaxed by a learned potential and then loosely by DFT, which in a few left the potential's cell as it was.", "In our tests the cohesive energies of 22 transition metals missed by 0.4 eV per atom on average, and a compound carries its elements' errors in proportion.", "A label such as Te1 counts that element's sites, in the structure's order.", "Our list of phases has no other structure of this formula, so none was compared.", "Its gap is called direct or indirect in the zone of the magnetic cell, which is twice as large as the crystal's primitive cell and folds its bands.", "r²SCAN's large moments can open a gap in a chalcogenide or pnictide of Fe, Co or Ni that is really a metal, as FeSe is, though a real gap may also be over twice as wide.", "r²SCAN+rVV10 can choose the wrong magnetic order, or give one to a crystal that really has none."], "caution": "Some of these results are doubtful; see the notes after them.", "values": {"formation_energy_eV_per_atom": -0.508, "energy_above_hull_meV_per_atom": 31, "cohesive_energy_eV_per_atom": 3.98, "band_gap_eV": 0.09, "gap_is_direct": false, "least_direct_gap_eV": 0.17, "density_g_per_cm3": 5.96, "volume_Å3_per_atom": 27.09, "magnetic_order": "antiferromagnetic", "kind_of_order_is_decided_in_this_method": true, "net_moment_μB_per_formula_unit": 0.0, "formation_energy_with_spin_orbit_eV_per_atom": -0.502, "band_gap_with_spin_orbit_eV": 0.07, "dimensions_of_bonding": 2, "is_polar": false, "nearest_neighbours_Å": {"Fe–Te": 2.54, "Ti–Te": 2.73}, "neighbours": {"Fe": "4 Te (1 at 2.54, 2 at 2.58 and 1 at 2.59 Å), 2 Fe at 2.73 Å and 2 Ti at 3.32 Å [FeTe₄ tetrahedron, angles 96 to 116°]", "Ti": "6 Te at 2.73 to 2.92 Å and 2 Fe at 3.32 Å [TiTe₆ octahedron, angles 82 to 96°]", "Te1": "3 Fe (2 at 2.58 and 1 at 2.59 Å) and 1 Ti at 2.92 Å", "Te2": "1 Fe at 2.54 Å and 2 Ti at 2.79 Å", "Te3": "3 Ti (1 at 2.73 and 2 at 2.80 Å)"}, "shortest_distances_of_other_pairs_Å": {"Ti–Ti": 3.73}, "lowest_mixture_of_other_formulas": [{"formula": "TiTe2", "space_group": "P-3m1", "share_of_atoms": 0.6, "formation_energy_eV_per_atom": -0.83, "structure_is_from": "the Materials Project"}, {"formula": "FeTe", "space_group": "Cmme", "share_of_atoms": 0.4, "formation_energy_eV_per_atom": -0.103, "structure_is_from": "the Materials Project"}], "energy_above_that_mixture_meV_per_atom": 31}, "structure": {"cell": {"a": 7.353, "b": 3.84, "c": 10.499, "beta": 113.94}, "sites": [["Fe", "2e", 0.0283, 0.25, 0.4177], ["Ti", "2e", 0.9706, 0.25, 0.8405], ["Te", "2e", 0.2238, 0.25, 0.6859], ["Te", "2e", 0.2971, 0.25, 0.3245], ["Te", "2e", 0.7552, 0.25, 0.9997]], "relaxed_in": "r²SCAN+rVV10", "before_relaxation": {"source": "a calculated one from the Alexandria database", "space_group": "P2_1/m", "cell": {"a": 7.857, "b": 3.721, "c": 9.848, "beta": 111.06}, "sites": [["Fe", "2e", 0.0122, 0.25, 0.4112], ["Ti", "2e", 0.9816, 0.25, 0.834], ["Te", "2e", 0.233, 0.25, 0.6807], ["Te", "2e", 0.2775, 0.25, 0.3249], ["Te", "2e", 0.7621, 0.25, 0.9994]]}}, "notes_on_the_results": {"notes": ["Through its 4 Te, Fe shares edges with 2 Fe and 2 Ti, and corners with 2 Fe (Fe–Te–Fe 96°) and 1 Ti. Through its 6 Te, Ti shares edges with 2 Fe and 4 Ti, and a corner with 1 Fe.", "The strongest bonds, judged by their lengths, form layers, and the shortest contact between those is Te–Te at 3.96 Å.", "The formation energy is relative to ferromagnetic bcc Fe, ω-Ti (lower in r²SCAN+rVV10 than its usual form) and trigonal Te.", "In its magnetic order, a distortion strains the crystal by up to 2.1% and shifts atoms by up to 0.09 Å, which is averaged out in the structure that is given. Before that averaging, Fe has 4 Te (1 at 2.54, 1 at 2.56 and 2 at 2.60 Å).", "Spin–orbit coupling changes the gap by at most a third, and on average narrows the direct gaps by under a third of the least one, so the bands are taken not to be inverted by it. Its band edges weren't searched for again with spin–orbit coupling, so its gap with that may be too wide."]}, "run_times": {"relaxation_and_ground_state": ["The learned potential PET-OMat, first guess at the structure, which DFT may not use (10 atoms): 10 s on 4 vCPUs (AMD EPYC).", "r²SCAN+rVV10 single point (10 atoms, 48 k-points, spin-polarised): 21 s on 4 vCPUs (AMD EPYC).", "r²SCAN+rVV10 single point, 24 runs (light settings): from 7 s (10 atoms, 168 k-points) to 76 s (40 atoms, 45 k-points, spin-polarised) on 16 vCPUs (AMD EPYC), summing to 9.2 min.", "r²SCAN+rVV10 relaxation, 8 runs (spin-polarised): from 28 s (10 atoms, 140 k-points, 5 steps) to 83 s (20 atoms, 72 k-points, 9 steps) on 16 vCPUs, summing to 7.1 min.", "r²SCAN+rVV10 single point with band energies, 3 runs (20 atoms, spin-polarised): from 32 s (72 k-points, bands at 15 k-points) to 2.6 min (196 k-points, bands at 293 k-points) on 16 vCPUs (AMD EPYC), summing to 4.6 min.", "r²SCAN+rVV10+SOC single point with band energies (20 atoms, 72 k-points, bands at 15 k-points): 2.3 min on 16 vCPUs (AMD EPYC).", "Together these used 6.2 vCPU-hours."]}}